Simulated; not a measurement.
{"formula": "In6WO12", "space_group": "R-3", "property": "electric field gradients and quadrupole couplings", "method": {"name": "r²SCAN", "program": "dft", "known_error": "In our tests on 74 crystals, 83 quadrupole couplings of various elements lay typically 10% from the measured ones, and within 25% four times in five, though small ones can be far off."}, "notes": ["The gradients are for atoms at rest. Vzz is the tensor's principal value of largest size. A coupling is the size of eQVzz/h, for the isotope's tabulated quadrupole moment Q (Stone, IAEA, INDC(NDS)-0833, 2021). A site's number counts its element's sites in the structure's order.", "Spin–orbit coupling is left out, which can move the gradients at and beside In and W. In our tests it moved some heavy elements' by next to nothing, and Bi's in Bi₂Se₃ by over half.", "We haven't compared a gradient at W with measurement, so the known error doesn't cover it.", "The remaining notes are on the crystal's structure and ground state.", "The gap in r²SCAN is typically 20 to 30% too narrow, by our tests."], "structure": {"cell": {"a": 9.518, "c": 8.95}, "sites": [["In", "18f", 0.0331, 0.2493, 0.6442], ["W", "3a", 0, 0, 0], ["O", "18f", 0.0167, 0.1766, 0.8813], ["O", "18f", 0.0193, 0.2186, 0.3945]], "relaxed_in": "r²SCAN", "starting_structure": "a measured one from the Crystallography Open Database"}, "values": {"sites": {"In": {"Vzz_1e21_V_per_m2": -14.3, "asymmetry": 0.61, "Vzz_axis": "towards a neighbouring O", "isotope": "115In", "quadrupole_coupling_size_MHz": 268, "highest_NQR_line_MHz": 43.2}, "W": {"Vzz_1e21_V_per_m2": 8.71, "asymmetry": 0.0}, "O1": {"Vzz_1e21_V_per_m2": -2.9, "asymmetry": 0.39, "isotope": "17O", "quadrupole_coupling_size_MHz": 1.79, "highest_NQR_line_MHz": 0.523}, "O2": {"Vzz_1e21_V_per_m2": -2.59, "asymmetry": 0.63, "isotope": "17O", "quadrupole_coupling_size_MHz": 1.6, "highest_NQR_line_MHz": 0.451}}}, "ground_state": {"method": "r²SCAN", "program": "dft", "energy_above_hull_meV_per_atom": 7, "magnetic_order": "none"}, "notes_on_the_results": {"notes": ["By Löwdin's projections, In's p orbital along the axis of Vzz holds 0.39 electrons, and the two across it 0.37 each on average. These counts move charge from anions to cations, so they compare only between sites with like neighbours, and to about 0.03 electron. So small an imbalance says little about the gradient."]}, "run_times": {"this_property": ["r²SCAN single point with electric field gradients (19 atoms, 160 k-points): 17 s on 4 vCPUs (AMD EPYC).", "r²SCAN single point (19 atoms, 160 k-points): 29 s on 4 vCPUs (Intel Xeon).", "Together these used 3.1 vCPU-minutes."]}}